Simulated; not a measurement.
{"formula": "Mg3Ru2PtSn3", "space_group": "P-62m", "property": "plasma frequency and Fermi velocity", "method": {"name": "r²SCAN", "program": "The DFT code and BoltzTraP2 26.3.1", "known_error": "In our tests on 28 metals, its plasma frequencies missed the measured ones by 13% in the median and were mostly too high, most of all in the magnets Fe and FeSn, at 1.7 and 2.6 times the measured."}, "notes": ["BoltzTraP2 interpolated the bands from 720 irreducible k-points. The sums over the Fermi surface are at 300 K, without spin–orbit coupling. The plasma frequency is Drude's, unscreened. All electrons are taken to have one mean free path λ, which isn't calculated. Correlations that make electrons heavier are left out."], "structure": {"cell": {"a": 7.468, "c": 3.303}, "sites": [["Mg", "3f", 0.2738, 0, 0], ["Ru", "2c", "1/3", "2/3", 0], ["Pt", "1b", 0, 0, 0.5], ["Sn", "3g", 0.6167, 0, 0.5]], "relaxed_in": "r²SCAN", "starting_structure": "a calculated one from the Alexandria database"}, "values": {"plasma_frequency_eV": 3.67, "rms_fermi_velocity_1e5_m_per_s": 4.81, "resistivity_times_mean_free_path_1e-16_ohm_m2": 18.5, "lowest_plasma_frequency_eV": 3.3, "highest_plasma_frequency_eV": 3.85, "resistivity_times_mean_free_path_along_best_axis_1e-16_ohm_m2": 17.5, "resistivity_times_mean_free_path_along_worst_axis_1e-16_ohm_m2": 21.0}, "ground_state": {"method": "r²SCAN", "program": "dft", "energy_above_hull_meV_per_atom": 80, "magnetic_order": "none"}, "notes_on_the_results": {"notes": ["The plasma frequency is 3.85 eV in the ab plane and 3.30 along c, with a root mean square of 3.67. On their own k-mesh, these sums have 0.40 states per eV and atom at the Fermi level.", "The resistivity times λ is 17.5 × 10⁻¹⁶ Ω m² in the ab plane and 21.0 along c, with a harmonic mean of 18.5."]}, "run_times": {"this_property": ["r²SCAN single point with band energies, 2 runs (9 atoms, 324 k-points): 19 s (bands at 64 k-points) and 24 s (bands at 132 k-points) on 4 vCPUs (AMD EPYC).", "r²SCAN single point with band energies, 5 runs (9 atoms, 324 k-points): from 15 s (bands at 300 k-points) to 24 s (bands at 720 k-points) on 16 vCPUs (AMD EPYC), summing to 1.8 min.", "BoltzTraP2, band interpolation and Boltzmann transport, 4 runs (9 atoms, 5 bands): from 5 s (64 irreducible k-points) to 7 s (720 irreducible k-points) on 4 vCPUs (Intel Xeon), summing to 22 s.", "Together these used 32 vCPU-minutes."]}}